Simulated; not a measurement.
{"subject": "Diffusion of one Ir adatom on Hf(0001)", "series": ["Adatoms on Hf(0001), in which the adatom changes", "Ir adatoms on metals' close-packed faces, in which the substrate's metal changes"], "substrate": "The cell has Hf₆₄ and one adatom, in 12.64 × 12.64 Å at 60°, and is 22.8 Å high. It was cut from the hcp crystal (a = 3.160 Å in PBEsol, and r²SCAN+rVV10's c/a of 1.577), with close-packed rows along x, and its lowest 32 atoms are held. The clean slab was relaxed in each semilocal method, also from one random shake, which found nothing lower by over 0.02 eV. No other reconstruction was tried, whatever the real face does.", "method": {"PBEsol": "Plane-wave PAW in the DFT code, with a cutoff of 420 eV (the middle of a smooth one), 3 × 3 k-points centred on Γ, Gaussian smearing of 0.15 eV extrapolated to zero, and a dipole correction. Sites and saddles were run without spin, unless a test of each found a lower magnetic state. Each site and saddle is converged to 0.03 eV/Å on DFT's own forces, and each saddle's DFT curvature along its path is negative or nearly zero, unless a doubt says otherwise. Forces had an SCF tolerance of 1e-6 eV an atom, which is looser than the default. Each energy had the default, and the program's search for lower electronic states. In a magnetic slab that search keeps the order of the slab's moments.", "r²SCAN+rVV10": "Converged in the same way at its own lattice constant (+0.8%), with a cutoff of 570 eV. Its points began at PBEsol's, and it had no search of its own for other sites or paths.", "RPBE": "Converged in the same way at its own lattice constant (+2.3%), with a cutoff of 420 eV. Its points began at PBEsol's, and it had no search of its own for other sites or paths.", "search": "The learned potential PET-MAD-S v1.6.0 and then PET-OMAD-S v1.0.0, corrected to this case's 12 PBEsol points, proposed the structures. From 6 unlike places it found 2 sites and traced 2 paths between sites, and 1 exchange with one surface atom, of which DFT followed the lowest if it came within about 0.6 eV of the hops. Every energy here is DFT's, but which sites a saddle joins, and the stability of each point in other directions, rest on that corrected potential. An exchange that DFT didn't follow can still end far below the adatom's lowest site.", "left_out": "The energies have no zero-point or thermal part, and no spin–orbit coupling. The cell is neutral, and the surface has no defects but those named."}, "known_errors": ["Against 87 measured barriers on flat faces, mostly of metals, r²SCAN+rVV10's median error is 26% (0.08 eV), more often too high than too low, which misses our mark of 20%. Between cases that share an adatom or a substrate and differ by over 0.1 eV, it has the right order in 169 of 186 pairs, with a mean error of 47% of the mean difference. The measurements have errors too, and those of different laboratories sometimes differ severalfold. On the 67 that all three have, the median errors are 25% in r²SCAN+rVV10, 26% in PBEsol and 19% in RPBE.", "Against 26 measured adsorption energies of metal atoms, nearly all on metals, r²SCAN+rVV10's median error is 26% (0.53 eV; always guessing the measured median gives 15%), and it binds too strongly in 21. That misses our mark of 10%.", "A harder search from other starts, begun on another potential, was made for 24 random cases of this sort. It changed none of 31 barriers by over 0.03 eV, and 2 more had a value in only one of the searches. Rearranged structures are only met by chance, and it met one over 0.1 eV below the usual search's lowest in 1 of those cases. In one its lowest site was 1.6 eV (20%) higher.", "In 15 random cases on flat metals, two more layers with a finer k-mesh and more vacuum changed barriers by a mean of 0.01 eV (2% of their mean size) and at most 0.03 eV, and adsorption energies by a mean of 0.04 eV (1% or less of their mean size) and at most 0.14 eV. In 1 case the larger cell gave no barrier. In one more the two cells' lowest sites were unlike structures, 2.8 eV apart.", "In 11 random cases on flat metals, a wider cell changed barriers by a mean of 0.01 eV (3% of their mean size) and at most 0.07 eV, and adsorption energies by a mean of 0.04 eV (1% of their mean size) and at most 0.11 eV. In one more the two cells' lowest sites were unlike structures, 1.1 eV apart."], "meanings": "An adsorption energy is from the clean slab and the free atom, and is negative where the atom binds. A barrier for hopping is the highest saddle on the lowest route that was found from the adatom's lowest site to a copy of it, less that site's energy. A structure counts as rearranged, and not as a site, if an atom of the slab has left its place, or if the adatom lies over 2 Å below where it would touch the slab from above (by covalent radii).", "doubts": ["Some of these results are doubtful; see the notes after them."], "energies_eV": {"barrier for hopping, in the easiest direction": {"PBEsol": 0.41, "r²SCAN+rVV10": 0.342, "RPBE": 0.387}, "adsorption energy": {"PBEsol": -9.266, "r²SCAN+rVV10": -8.484, "RPBE": -7.836}}, "agreement_between_methods": ["The barrier for hopping spans 0.068 eV among these 3 methods, or 18% of their mean size.", "The adsorption energy spans 1.430 eV among these 3 methods, or 17% of their mean size.", "They agree on the sign of each energy that more than one of them gives."], "rates_per_second": {"about": "At 25, 100, 250 and 400 °C, for crossing one copy of that saddle from the site that its barrier counts from, by transition-state theory with no tunnelling or recrossing. Every method takes PBEsol's prefactors, which treat the adatom alone, on a held slab, as a quantum harmonic oscillator. The prefactors haven't been checked against measurements, and an error of 0.1 eV in a barrier changes a rate 49-fold at 25 °C and 5.6-fold at 400 °C.", "hopping, in the easiest direction": {"prefactor": "2.6e12, 2.6e12, 2.6e12, 2.6e12 (from vibrations of 2.6, 2.7 and 5.0 THz at the site, and 2.9 and 4.7 THz across the saddle)", "PBEsol": "3.0e5, 7.5e6, 2.9e8, 2.2e9", "r²SCAN+rVV10": "4.3e6, 6.2e7, 1.3e9, 7.0e9", "RPBE": "7.4e5, 1.5e7, 4.8e8, 3.2e9", "fastest_over_slowest": "14, 8.3, 4.5, 3.2"}}, "routes_in_PBEsol": {"barrier for hopping, in the easiest direction": "Routes of this height span the whole plane. On the corrected potential one of them has 2 moves, of 1.8 and 1.8 Å, and advances by (-1.6, 2.7) Å."}, "sites_and_saddles_in_PBEsol": {"lowest site": {"place": "an fcc hollow (above no atom of the second layer)", "nearest_neighbours_A": "3 Hf at 2.50", "height_over_the_clean_slab's_outermost_atom_A": 1.77, "most_displaced_atom_of_the_slab": "Hf, by 0.04 Å", "adatom's_Hirshfeld_moment_muB": 0.0, "change_in_the_work_function_eV": -0.02, "atoms_around_the_adatom_A": "Ir 0.00 0.00 0.00; Hf 0.00 -1.81 -1.73; Hf 1.57 0.91 -1.73; Hf -1.57 0.91 -1.73; Hf 3.15 -1.82 -1.73; Hf 0.00 3.64 -1.73; Hf -3.16 -1.82 -1.73"}, "saddle of the hop": {"energy_over_the_lowest_site_eV": 0.41, "place": "0.4 Å from an hcp hollow (above an atom of the second layer)", "nearest_neighbours_A": "2 Hf at 2.48, 1 Hf at 2.62", "height_over_the_clean_slab's_outermost_atom_A": 1.76, "most_displaced_atom_of_the_slab": "Hf, by 0.19 Å", "adatom's_Hirshfeld_moment_muB": 0.0, "change_in_the_work_function_eV": -0.01, "adatom's_rough_share_of_the_motion_along_the_path": 0.67, "atoms_around_the_adatom_A": "Ir 0.00 0.00 0.00; Hf 1.64 -0.55 -1.78; Hf -1.64 -0.55 -1.78; Hf 0.00 2.08 -1.60; Hf 0.00 -3.25 -1.66; Hf 0.00 0.36 -4.17"}, "other site 1": {"energy_over_the_lowest_site_eV": 0.4, "place": "an hcp hollow (above an atom of the second layer)", "nearest_neighbours_A": "3 Hf at 2.52", "height_over_the_clean_slab's_outermost_atom_A": 1.78, "most_displaced_atom_of_the_slab": "Hf, by 0.07 Å", "adatom's_Hirshfeld_moment_muB": 0.0, "change_in_the_work_function_eV": 0.0, "atoms_around_the_adatom_A": "Ir 0.00 0.00 0.00; Hf -1.58 -0.90 -1.74; Hf 1.58 -0.90 -1.74; Hf 0.00 1.83 -1.73; Hf 0.00 -3.68 -1.74; Hf -3.20 1.86 -1.74; Hf 3.20 1.86 -1.74; Hf 0.00 0.01 -4.19"}}, "clean_surface": {"work_function_eV": {"PBEsol": 4.44, "r²SCAN+rVV10": 4.34, "RPBE": 4.19}, "top_layer's_d_band_centre_from_the_Fermi_level_eV": {"PBEsol": {"Hf": 1.63}}, "largest_Hirshfeld_moment_of_an_atom_muB": {"PBEsol": 0.0, "r²SCAN+rVV10": 0.88, "RPBE": 0.59}}, "free_atom": {"moment_muB": {"PBEsol": 3.0, "r²SCAN+rVV10": 3.0, "RPBE": 3.0}}, "notes_on_the_results": {"doubts": ["For the lowest site, the program warned in r²SCAN+rVV10 that a lower magnetic order may exist.", "The clean slab is magnetic in r²SCAN+rVV10 (up to 0.88 μB on an atom) and RPBE (up to 0.59 μB on an atom), but not in PBEsol. That magnetism may be an error of the functional, which its values then carry."]}, "run_times": ["r²SCAN+rVV10 relaxation of a bulk metal in the DFT code (2 atoms): 16 s on 8 vCPUs (AMD EPYC).", "r²SCAN+rVV10 relaxation of a clean slab (64 atoms): 4,021 s on 16 vCPUs (AMD EPYC).", "PBEsol relaxation of a bulk metal in the DFT code (2 atoms): 10 s on 8 vCPUs (AMD EPYC).", "PBEsol relaxation of a clean slab, 2 runs (64 atoms): 178 to 655 s each on 16 vCPUs (AMD EPYC).", "search for sites and paths on the learned potential PET-MAD-S v1.6.0 (65 atoms): 269 s on 8 vCPUs (AMD EPYC).", "PBEsol single points that steer the search in the DFT code, 3 runs (65 atoms): 17 to 27 s each on one H100.", "search for sites and paths on the learned potential PET-OMAD-S v1.0.0, corrected to the DFT points so far, 3 runs (65 atoms): 75 to 280 s each on 8 vCPUs (AMD EPYC, Intel Xeon).", "PBEsol points that settle a minimum, and its search for lower states, in the DFT code, 2 runs (65 atoms): 43 s each on one H100.", "PBEsol points that settle a saddle, and its search for lower states, in the DFT code (65 atoms): 46 s on one H100.", "PBEsol single point of a clean slab, with the search for lower states, in the DFT code (64 atoms): 679 s on 16 vCPUs (AMD EPYC).", "PBEsol states of a free atom in the DFT code (1 atoms): 30 s on 8 vCPUs (AMD EPYC).", "PBEsol single points for the adatom's vibrations in the DFT code, 2 runs (65 atoms): 26 to 29 s each on one H100.", "r²SCAN+rVV10 single point of a clean slab, with the search for lower states, in the DFT code (64 atoms): 6,740 s on 16 vCPUs (AMD EPYC 9755).", "r²SCAN+rVV10 states of a free atom in the DFT code (1 atoms): 242 s on 8 vCPUs (AMD EPYC).", "r²SCAN+rVV10 points that settle a minimum, and its search for lower states, in the DFT code (65 atoms): 227 s on one H100.", "r²SCAN+rVV10 points that settle a saddle, and its search for lower states, in the DFT code (65 atoms): 158 s on one H100.", "RPBE relaxation of a bulk metal in the DFT code (2 atoms): 22 s on 8 vCPUs (AMD EPYC).", "RPBE relaxation of a clean slab, 2 runs (64 atoms): 407 to 859 s each on 16 vCPUs (AMD EPYC).", "RPBE single point of a clean slab, with the search for lower states, in the DFT code (64 atoms): 857 s on 16 vCPUs (AMD EPYC).", "RPBE states of a free atom in the DFT code (1 atoms): 49 s on 8 vCPUs (AMD EPYC).", "RPBE points that settle a minimum, and its search for lower states, in the DFT code (65 atoms): 68 s on one H100.", "RPBE points that settle a saddle, and its search for lower states, in the DFT code (65 atoms): 79 s on one H100."]}